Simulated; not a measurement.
{"formula": "Ti3W2O12", "space_group": "Pbcn", "property": "dielectric response", "method": {"name": "r²SCAN perturbation theory, at 0 K", "program": "dft", "known_error": "In our tests against measurements, in r²SCAN, electronic permittivities under 5, in transition metals' compounds, were typically 10% off (4 crystals), and static ones from 20 to 40 were 16% off (20, mostly measured at room temperature)."}, "notes": ["The indices and the reflectance, at normal incidence, hold well below the gap and above the vibrations, and the polarisability is by Clausius and Mossotti's relation. A single permittivity is a mean over directions, and the single index and the reflectance follow from the mean electronic permittivity. The principal indices are listed lowest first, and the birefringence is their spread.", "Tensors have x along a and y in the plane of a and b, and a Born tensor is that of the atom at its site's listed position, with a row for each direction of the field. An element's sites are numbered in the structure's order.", "The listed frequencies are harmonic, at Γ and transverse, with each degenerate set given once. Stability away from Γ wasn't calculated.", "The values leave out spin–orbit coupling.", "The remaining notes are on the crystal's structure and ground state.", "The gap in r²SCAN is typically 20 to 30% too narrow, by our tests."], "values": {"static_permittivity": 26.0, "electronic_permittivity": 4.55, "ionic_permittivity": 21.4, "refractive_index": 2.13, "principal_refractive_indices": [2.094, 2.147, 2.156], "birefringence": 0.062, "reflectance_below_the_gap": 0.131, "electronic_polarisability_Å3_per_formula_unit": 36.1, "static_permittivity_tensor": [[22.6, 0, 0], [0, 27.0, 0], [0, 0, 28.4]], "electronic_permittivity_tensor": [[4.38, 0, 0], [0, 4.65, 0], [0, 0, 4.61]], "born_charges_e": [{"site": "Ti1", "mean": 5.39, "tensor": [[3.87, 0, -0.34], [0, 6.22, 0], [-0.18, 0, 6.07]]}, {"site": "Ti2", "mean": 5.36, "tensor": [[5.66, -0.35, -1.18], [0.04, 5.3, -0.76], [-0.1, -1.18, 5.13]]}, {"site": "W", "mean": 9.97, "tensor": [[9.6, 0.14, 0.74], [0, 10.15, 0.26], [0.23, -1.08, 10.15]]}, {"site": "O1", "mean": -2.77, "tensor": [[-5.25, -1.68, -0.95], [-1.81, -1.8, -0.36], [-0.9, -0.34, -1.26]]}, {"site": "O2", "mean": -3.16, "tensor": [[-1.85, -1.15, 1.37], [-1.7, -3.23, 2.76], [2.02, 2.73, -4.39]]}, {"site": "O3", "mean": -2.86, "tensor": [[-1.84, -1.27, -1.06], [-1.7, -3.83, -2.24], [-1.36, -2.14, -2.9]]}, {"site": "O4", "mean": -3.08, "tensor": [[-1.02, -0.59, -0.32], [-0.38, -6.17, -2.19], [-0.18, -2.3, -2.06]]}, {"site": "O5", "mean": -2.97, "tensor": [[-1.17, -0.36, 0.6], [-0.23, -1.86, 1.89], [0.41, 2.03, -5.88]]}, {"site": "O6", "mean": -3.18, "tensor": [[-6.06, 2.1, 2.19], [1.6, -1.66, -0.65], [1.84, -0.82, -1.82]]}], "infrared_active_frequencies_cm-1": [49, 65, 79, 85, 87, 106, 112, 117, 122, 135, 152, 153, 160, 166, 189, 189, 191, 198, 207, 214, 219, 222, 226, 236, 246, 246, 255, 256, 260, 273, 283, 306, 309, 312, 326, 331, 341, 344, 352, 353, 359, 367, 369, 371, 407, 409, 410, 424, 428, 430, 436, 455, 455, 471, 477, 483, 604, 609, 611, 619, 632, 642, 643, 645, 652, 669, 679, 933, 940, 941, 952, 1028, 1040, 1041], "permittivity_that_each_adds": [0.47, 0.77, 0.0, 0.14, 0.0, 0.05, 0.06, 0.2, 0.0, 0.11, 1.32, 0.24, 0.68, 0.34, 1.43, 0.64, 0.01, 0.17, 0.52, 0.28, 0.05, 1.18, 3.36, 0.0, 0.02, 0.72, 0.03, 1.53, 0.09, 0.29, 0.04, 0.01, 0.28, 0.01, 0.17, 0.01, 0.06, 0.0, 0.1, 0.0, 0.06, 0.0, 0.11, 0.0, 0.02, 0.04, 0.0, 0.19, 0.34, 0.0, 0.02, 0.1, 0.16, 0.01, 0.03, 0.04, 1.29, 1.64, 0.38, 0.28, 0.8, 0.07, 0.05, 0.03, 0.35, 0.0, 0.02, 0.0, 0.0, 0.0, 0.0, 0.01, 0.0, 0.0], "other_optical_frequencies_cm-1": [43, 51, 51, 58, 60, 63, 64, 69, 72, 73, 76, 79, 84, 89, 97, 97, 110, 112, 113, 113, 120, 128, 130, 137, 140, 144, 146, 154, 160, 176, 183, 187, 188, 192, 192, 196, 202, 203, 214, 220, 220, 231, 232, 235, 236, 240, 243, 249, 258, 261, 263, 266, 270, 284, 293, 296, 305, 317, 324, 326, 330, 333, 340, 344, 346, 350, 352, 357, 362, 369, 371, 371, 372, 374, 381, 383, 383, 384, 397, 410, 411, 412, 417, 422, 423, 424, 430, 437, 439, 441, 452, 453, 465, 469, 478, 491, 493, 609, 610, 610, 611, 615, 619, 620, 625, 627, 637, 642, 643, 645, 668, 668, 673, 677, 678, 925, 928, 928, 931, 935, 936, 943, 1020, 1023, 1035, 1035, 1036], "highest_polar_longitudinal_frequency_cm-1": 1041}, "structure": {"cell": {"a": 12.956, "b": 9.249, "c": 9.326}, "sites": [["Ti", "4c", 0, 0.025, 0.25], ["Ti", "8d", 0.1411, 0.3925, 0.615], ["W", "8d", 0.1208, 0.2481, 0.9677], ["O", "8d", 0.0219, 0.3146, 0.5668], ["O", "8d", 0.0676, 0.1383, 0.1222], ["O", "8d", 0.0915, 0.0895, 0.8415], ["O", "8d", 0.1373, 0.4132, 0.0842], ["O", "8d", 0.1628, 0.3559, 0.8034], ["O", "8d", 0.2459, 0.3146, 0.5052]], "relaxed_in": "r²SCAN", "starting_structure": "a calculated one from the Alexandria database"}, "ground_state": {"method": "r²SCAN", "program": "dft", "energy_above_hull_meV_per_atom": 106, "magnetic_order": "none"}, "notes_on_the_results": {"notes": ["Of the 21.4 that the ions add to the mean permittivity, 3.36 comes from the vibration at 226 cm⁻¹ (kinetic energy 77% O and 20% W). The lowest vibration that adds 0.1 or more is at 49 cm⁻¹ (63% W, 21% O and 15% Ti), and adds 0.47. The polar vibrations' mean frequency, weighted by what each adds and taken over inverse squares, is 167 cm⁻¹.", "The lowest optical vibration's kinetic energy is 88% O, and the highest one's 88% O and 12% Ti.", "The structure's symmetry forbids piezoelectricity."]}, "run_times": {"this_property": ["r²SCAN DFPT Γ-point phonons, permittivity and Born charges with their ground state (68 atoms, 3×3×3 k-mesh, further k-points of its own for the field's response): 24 min on 16 vCPUs (Intel Xeon)."]}}